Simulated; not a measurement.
{"formula": "LiMg2Tl", "space_group": "Fm-3m", "property": "surface energy and work function", "of": {"face": "(1 0 0)", "termination": "half a plane of Mg, with LiTl at 1.73 Å beneath it as cut"}, "method": {"name": "r²SCAN on a slab", "program": "dft", "known_error": "In our r²SCAN tests, work functions were 0.2 eV too low on average and up to 0.7 (37 faces of 16 crystals), and five elements' mean surface energies within 21% of measurement; compounds' are untested."}, "notes": ["The surface stress is rough: in our test on one face of a metal, it went from 0.8 to 1.9 N/m with the mesh and the thickness.", "The cut leaves half of one plane on each side, and a face that ends in a whole plane can have very different values.", "The cut breaks 16.8 Li–Mg (2.99 Å), 16.8 Mg–Mg (3.45 Å), 16.8 Mg–Tl (2.99 Å) and 8.4 Li–Tl (3.45 Å) bonds per nm², for the two new faces together.", "The slab is bare and stoichiometric. A learned potential (PET-OMat) chose its cut and starting positions, from which r²SCAN relaxed it, with its middle held. A reconstruction may have been missed, and no other thickness was tried.", "The values leave out spin–orbit coupling.", "The remaining notes are on the crystal's structure and ground state.", "A real form can lie above another if it is made at high pressure or temperature. DFT can also misrank two forms, as r²SCAN puts rutile above anatase, and hcp Co above bcc."], "caution": "Some of these results are doubtful; see the notes after them.", "values": {"surface_energy_J_per_m2": 0.61, "work_function_eV": 3.45, "tensile_surface_stress_averaged_over_directions_N_per_m": 0.9, "outer_atoms_move_out_from_slab_middle_A": {"Mg": {"least": -0.49, "greatest": -0.2}}}, "structure": {"cell": {"a": 6.909}, "sites": [["Li", "4a", 0, 0, 0], ["Mg", "8c", 0.25, 0.25, 0.25], ["Tl", "4b", 0.5, 0.5, 0.5]], "relaxed_in": "r²SCAN", "starting_structure": "a measured one from the Crystallography Open Database", "slab": {"atoms": 40, "thickness_A": 17.3, "surface_cell": {"a": 4.89, "b": 9.77, "gamma": 90.0}}}, "ground_state": {"method": "r²SCAN", "program": "dft", "energy_above_hull_meV_per_atom": 13, "magnetic_order": "none"}, "notes_on_the_results": {"notes": ["Relaxing moves Li atoms by up to 2.3 Å, so the values are of a face that has rearranged, and may no longer end as it was cut.", "Another cut of this face gives 0.73 J/m², as the mean of its two sides.", "The remaining notes are on the crystal's structure and ground state.", "Another structure of this formula, one from Alexandria in space group Cmcm, lies 7 meV per atom below the crystal."]}, "run_times": {"this_property": ["The learned potential PET-OMat, first guess at the structure, which DFT may not use (4 atoms): 11 s on 4 vCPUs (Intel Xeon).", "The learned potential PET-OMat, screening and relaxations of candidate slabs, 3 runs (at most 112 atoms): from 44 s (1 face) to 71 s (8 faces) on 16 vCPUs, summing to 2.7 min.", "r²SCAN relaxation in a fixed cell (24 atoms, 48 k-points, cell with vacuum, 5 steps): 4 s on one H100 GPU.", "r²SCAN relaxation in a fixed cell (40 atoms, 32 k-points, cell with vacuum, 5 steps): 36 s on 16 vCPUs (AMD EPYC).", "r²SCAN single point, 4 runs: from 20 s (4 atoms, 2,592 k-points) to 3.5 min (40 atoms, 72 k-points, cell with vacuum) on 4 vCPUs, summing to 5.2 min.", "r²SCAN single point (8 atoms, 1,428 k-points): 17 s on 16 vCPUs (AMD EPYC).", "r²SCAN relaxation in a fixed cell, 3 runs (cell with vacuum, 4 steps): from 11 s (16 atoms, 64 k-points) to 60 s (32 atoms, 40 k-points) on 16 vCPUs (Intel Xeon), summing to 87 s.", "r²SCAN single point, 3 runs (cell with vacuum): from 11 s (16 atoms, 144 k-points) to 51 s (32 atoms, 84 k-points) on 16 vCPUs (Intel Xeon), summing to 81 s.", "r²SCAN single point, 2 runs (4 atoms): 28 s (2,448 k-points) and 30 s (2,736 k-points) on 4 vCPUs (Intel Xeon).", "Together these used 2.1 vCPU-hours and 4 s of an H100.", "These runs were for 5 cuts of its faces together."]}}